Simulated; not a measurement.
{"fragment": "SiH2I2", "formula": "SiH2I2", "covered_by": "Cl*, 14 in the cell, or 8.9 a nm²", "face": "IrSi(011)", "about": "Part of a network of reactions for the thermal atomic layer deposition of IrSi on itself. The slab was cut from the crystal at rev-vdW-DF2's lattice (a = 5.556, b = 3.295, c = 6.265 Å), and is 7.4 Å thick, with its lowest 50% of atoms held and Si outermost. In rev-vdW-DF2 it had the lowest surface energy, by only 1 to 3%, of 38 endings of 9 low-index faces that aren't polar, each in its smallest cell, at chemical potentials midway between those of the film's equilibria with its two neighbouring solids. In rev-vdW-DF2's tests of this slab with Cl, CO and an adatom, a finer k-mesh than the energies' moved an energy of adsorption by up to 0.03 eV (1.6%), and more held layers by 0.07 eV (4.1%), where the percentages are of those energies' mean size.", "method": "Plane-wave PAW DFT in our DFT code. rev-vdW-DF2 made the structures and vibrations, from starts that learned potentials proposed, and r²SCAN+rVV10, optB88-vdW and RPBE are single points on those structures. optB88-vdW is close kin to rev-vdW-DF2, so their agreement shows little. RPBE has no dispersion, so it binds large fragments too weakly, to the slab and to each other. A star marks what is adsorbed. Energies are electronic, with no zero-point energy unless they say so. PET-MAD ran with D3 dispersion. The slab is Ir48Si48, with its lowest 48 atoms held, in a cell of 1.57 nm² by 27.5 Å, with a dipole correction. Its k-mesh is 2×2 shifted for structures and 2×2 shifted for energies, which are extrapolated from a Gaussian smearing of 0.2 eV. Each energy had a search for lower electronic states. rev-vdW-DF2's also tested for a magnet, and the other methods have spin only where it found one. In a bond or a structure the slab's atoms are marked (s) and the layer's (l), and z is from the slab's highest atom under the layer alone. Atoms count as bonded within 1.22 times the sum of their covalent radii plus 0.1 Å, and hollows of different stacking aren't told apart. Wavenumbers are with the slab held still, so by the reduced mass the stretch of a bond to one of its atoms is too low, by up to about half where that atom is much the lighter. The layer is held still too, so the stretch of a heavy atom's bond to one of its light atoms can be several times too low. The layer's copies are spectators, and whatever the equation names is added to them. Every structure has that same count, which stay whole on the slab but are arranged anew, and its energy is taken against the layer alone, as its own search arranged it, which needn't be the lowest way. What is added can squeeze the spectators into the rest of a small cell, which can cost more than on a wide face at this coverage. Only a metal atom that is added, bare or in a complex, may bond to spectators, and not if one of its ligands is their like. Any other bond to one counts as another species, and so as another step. Whether such a layer would form, or last at a process's temperature, isn't tested here.", "the_layer_alone_in_rev-vdW-DF2": {"copies_by_their_bonds": {"Cl to 1 Si": 8, "Cl to 2 Ir": 6}}, "known_errors": ["Against 9 binding energies of H, O and small molecules on Ru, Rh and Ir, derived from measurements, the mean absolute error was 0.33 eV (29% of the mean size) in rev-vdW-DF2, 0.49 (43%) in r²SCAN+rVV10, 0.33 (29%) in optB88-vdW and 0.29 (25%) in RPBE. In rev-vdW-DF2, all of them were too strong. RPBE's error is mostly that of NH₃ and two alkanes, which it binds too weakly or not at all. In rev-vdW-DF2, 7 differences between them of over 0.2 eV (0.61 on average) were 25% off, and 100% had the right sign. So rev-vdW-DF2 missed our pass mark (0.2 eV and 25%, with differences under 50% off and 85% right in sign). Trends between faces are barely tested. No measured case had a halogen, a precursor or a large ligand, or was on Mo or a compound.", "That check is of clean faces. Among spectators only two values were checked, water's binding among O on Ru and CO's barrier to burning among O on Rh (with 0.44 of a layer, against the measured 0.5), and the mean absolute error was 0.18 eV (20% of the mean size) in rev-vdW-DF2, 0.33 (37%) in r²SCAN+rVV10, 0.18 (21%) in optB88-vdW and 0.27 (30%) in RPBE. These are too few for a pass.", "A lower arrangement may exist. A fragment that is no step's reactant has seldom had such a start.", "Of 161 random states and tops on covered faces, a search twice as long from another seed found one lower by over 0.1 eV for 29 (18%), by 1.12 eV at most, and only a higher one for 25. It found one for 1 of the 2 that had none.", "In 14 random cases with no spin in the narrower cells, VASP's r²SCAN+rVV10 gave the saddles' heights over their two ends within 0.008 eV of this program's on average (1.0% of their mean size), and 0.04 eV at worst."], "search": "The learned potential PET-MAD relaxed 56 starts, and then 32 changes to the lowest. The starts brought the free molecule down onto the layer or into a hole in it, or took its poses from the clean face, so a lower form may lie behind a barrier. Some were set aside, as a spectator rose out of contact with the slab (7 starts). Another learned potential relaxed the lowest again. DFT relaxed 5 of the proposed structures.", "reaction": "SiH2I2(g) → SiH2I2*", "its_energy_eV": {"covered": {"rev-vdW-DF2": -0.42, "r²SCAN+rVV10": -0.43, "optB88-vdW": -0.59, "RPBE": 0.23, "range": "0.82 eV, 196% of their mean size (0.17 eV without RPBE)", "signs": "differ, but only by RPBE's"}, "clean": {"rev-vdW-DF2": -0.75, "r²SCAN+rVV10": -0.85, "optB88-vdW": -0.8, "RPBE": 0.25}}, "rise_from_the_clean_face_eV": {"rev-vdW-DF2": 0.32, "r²SCAN+rVV10": 0.42, "optB88-vdW": 0.21, "RPBE": -0.02, "range": "0.44 eV, 181% of their mean size (0.21 eV without RPBE)", "signs": "too near zero to tell"}, "in_rev-vdW-DF2": {"bonded": "it lies clear of the slab", "bonded_on_the_clean_face": "I to 1 Si", "bonds_to_the_slab_Å": "none, and the nearest contact is 4.89 Å", "own_bonds_Å": {"I1–Si2": 2.45, "Si2–H3": 1.49, "Si2–H4": 1.49, "Si2–I5": 2.45}, "bader_charge_e": 0.07, "bader_charges_e": {"I1": -0.49, "Si2": 2.28, "H3": -0.62, "H4": -0.62, "I5": -0.48}, "work_function_eV": {"the_layer_alone": 5.97, "with_it": 5.86}, "wavenumbers_cm-1": "10 18 21 26 28 61 80 310 373 477 640 759 897 2176 2198", "to_the_nearest_spectators_Å": ["I5–Cl(l) 3.82", "I1–Cl(l) 3.86", "I5–Cl(l) 3.92"], "structure_Å": "I1 0.00 0.00 4.70; Si2 1.90 1.47 5.21; H3 3.09 0.95 4.48; H4 2.10 1.47 6.68; I5 1.50 3.78 4.49; Cl(l) 1.17 2.20 1.03; Cl(l) -0.44 -1.00 1.00; Cl(l) -0.77 5.67 1.92"}, "notes": ["SiH2I2* is bound differently on the clean face (I to 1 Si), so the two faces' values are of unlike states."], "doubts": ["Some of these results are doubtful; see the notes after them."], "notes_on_the_results": {"doubts": ["On PET-MAD 7 of 56 starts of SiH2I2* broke up, so it may split where it reaches the slab, as most of those starts put it in a ready hole in the layer. Its state is only the lowest that stayed whole.", "In rev-vdW-DF2 1 of 5 starts of SiH2I2* on the clean face didn't stay as they were. The lowest of those became SiHI2* + H*, 1.28 eV below the given state, which may be short-lived.", "On PET-MAD 29 of 112 starts of SiH2I2* on the clean face broke up, so it may split as it lands. Its state is only the lowest that stayed whole."]}, "run_times": ["a search for a fragment's layers with the learned potential PET-MAD (120 atoms): 4,595 s on 16 vCPUs (AMD EPYC).", "anneals by molecular dynamics, and relaxations with a learned potential, and not DFT (110 atoms): 106 s on one shared H100.", "relaxations with a learned potential, and not DFT, 2 runs (110 to 115 atoms): 1 to 2 s each on one shared H100.", "rev-vdW-DF2 relaxation of a slab in our DFT code, 9 runs (110 to 115 atoms): 137 to 558 s each on 16 vCPUs (AMD EPYC, Intel Xeon).", "rev-vdW-DF2 single point on a slab in our DFT code, with a search for lower electronic states, 4 runs (110 to 115 atoms): 35 to 901 s each on 16 vCPUs (AMD EPYC, Intel Xeon).", "a search for a fragment's poses with the learned potential PET-MAD (101 atoms): 644 s on 16 vCPUs (AMD EPYC).", "a search for a fragment's poses among spectators with the learned potential PET-MAD (115 atoms): 282 s on 16 vCPUs (AMD EPYC).", "r²SCAN+rVV10 single point on a slab in our DFT code, with a search for lower electronic states, 2 runs (110 to 115 atoms): 416 to 631 s each on 16 vCPUs (Intel Xeon).", "optB88-vdW single point on a slab in our DFT code, with a search for lower electronic states, 2 runs (110 to 115 atoms): 38 to 108 s each on 16 vCPUs (AMD EPYC, Intel Xeon).", "RPBE single point on a slab in our DFT code, with a search for lower electronic states, 2 runs (110 to 115 atoms): 28 to 42 s each on 16 vCPUs (AMD EPYC).", "rev-vdW-DF2 force constants of an adsorbate by finite differences in our DFT code (115 atoms): 1,014 s on 16 vCPUs (Intel Xeon)."]}